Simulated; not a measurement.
{"formula": "YAl2Ge2", "space_group": "P-3m1", "property": "relaxed structure and formation energy", "method": {"name": "r²SCAN", "program": "dft", "known_error": "On alloys and other crystals with few anions or none in our tests, it missed measured formation enthalpies by 0.05 eV per atom and volumes by 1.5% on average."}, "notes": ["A learned potential took the relaxation's first steps, and DFT finished it. No distortion of lower symmetry was looked for, except any that an order of spins or orbitals brings, so the crystal may be unstable against one.", "The hull is built from a list of measured and predicted phases of these elements, in the same method. Most of those were relaxed by a learned potential and then loosely by DFT, which in a few left the potential's cell as it was.", "In our tests the cohesive energies of 22 transition metals missed by 0.4 eV per atom on average, and a compound carries its elements' errors in proportion.", "The states at the Fermi level are averaged over about 0.1 eV.", "The formation energy is relative to hcp Y (ferromagnetic in r²SCAN, unlike the real metal; the moments lower it by about 40 meV per atom), fcc Al and diamond Ge.", "Our list of phases has no other structure of this formula, so none was compared."], "values": {"formation_energy_eV_per_atom": -0.485, "energy_above_hull_meV_per_atom": 0, "cohesive_energy_eV_per_atom": 4.3, "band_gap_eV": 0.0, "states_at_fermi_level_per_eV_per_atom": 0.29, "unenhanced_sommerfeld_coefficient_mJ_per_K2_per_mol_of_atoms": 0.69, "density_g_per_cm3": 4.63, "volume_Å3_per_atom": 20.66, "magnetic_order": "none", "dimensions_of_bonding": 3, "is_polar": false, "nearest_neighbours_Å": {"Al–Ge": 2.52, "Y–Ge": 3.0}, "neighbours": {"Y": "6 Ge at 3.00 Å and 6 Al at 3.41 Å", "Al": "4 Ge (3 at 2.52 and 1 at 2.55 Å), 3 Al at 3.10 Å and 3 Y at 3.41 Å", "Ge": "4 Al (3 at 2.52 and 1 at 2.55 Å) and 3 Y at 3.00 Å"}, "lowest_mixture_of_other_formulas": [{"formula": "YAl3Ge3", "space_group": "R-3", "share_of_atoms": 0.7, "formation_energy_eV_per_atom": -0.351, "structure_is_from": "Alexandria"}, {"formula": "YAlGe", "space_group": "Cmcm", "share_of_atoms": 0.3, "formation_energy_eV_per_atom": -0.724, "structure_is_from": "the Materials Project"}], "energy_above_that_mixture_meV_per_atom": -22}, "measured": ["Measured at an unlisted temperature: a = 4.205 Å and c = 6.699 Å (Kranenberg et al., Solid State Sciences 4, 261, 2002; COD 1537030). The relaxed volume is 0.7% larger. In the measured cell, the relaxed fractional coordinates put every atom within 0.02 Å of its measured place.", "Measured: volume 20.52 Å³/atom (diffraction)."], "structure": {"cell": {"a": 4.228, "c": 6.673}, "sites": [["Y", "1a", 0, 0, 0], ["Al", "2d", "1/3", "2/3", 0.3571], ["Ge", "2d", "1/3", "2/3", 0.7397]], "relaxed_in": "r²SCAN", "before_relaxation": {"source": "a measured one from the Crystallography Open Database", "space_group": "P-3m1", "cell": {"a": 4.205, "c": 6.699}, "sites": [["Y", "1a", 0, 0, 0], ["Al", "2d", "1/3", "2/3", 0.358], ["Ge", "2d", "1/3", "2/3", 0.7427]]}}, "notes_on_the_results": {"notes": ["The relaxed crystal is itself among the listed phases, one from the Materials Project, and the Materials Project or the COD lists a sample in its space group.", "No lower state came from starting with parallel or opposed spins."]}, "run_times": {"relaxation_and_ground_state": ["r²SCAN single point, 8 runs: from 2 s (5 atoms, 450 k-points, light settings) to 12 s (5 atoms, 450 k-points, spin-polarised, light settings) on 4 vCPUs, summing to 52 s.", "r²SCAN single point, 2 runs (10 atoms, 288 k-points, spin-polarised, light settings): 8 to 20 s each on 16 vCPUs (AMD EPYC).", "r²SCAN relaxation (5 atoms, 450 k-points, 5 steps): 11 s on 4 vCPUs (AMD EPYC).", "r²SCAN single point with band energies (5 atoms, 450 k-points, bands at 231 k-points): 6 s on 4 vCPUs (AMD EPYC).", "Together these used 12 vCPU-minutes."]}}